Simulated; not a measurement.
{"series": "Ions by the loss of Cl from NbF₅₋ₙClₙ, in the gas", "what_changes": "the number of F ligands that Cl replaces, n", "about": "These values are gathered from the members' own records, and the series may have further members that aren't given here. A pair of members is compared in the methods that have both. The methods disagree on it if two put it in opposite orders, each by more than any stated margin, and it's otherwise too close to tell if one is within that margin. Signs are counted likewise. A percentage is null where the mean size is within the margin. Agreement between methods doesn't show that they're right.", "quantities": [{"quantity": "the threshold at 0 K of dissociative attachment, with the electron on what is lost, in eV", "methods_and_checks": ["A threshold is the least energy that an electron has to bring for the parts at rest, with no barrier or resonance calculated, and a negative one means that the step gives out energy. Single points in PySCF, in a triple-zeta basis with diffuse functions (quadruple zeta for CCSD(T)), on ωB97X-D3(BJ) structures, with a shared spin–orbit shift and, unless the value is vertical, zero-point energy. A member may never have been made. Each ion has the lowest form that any start reached. Other isomers weren't searched for, and may lie lower. Thresholds of attachment aren't checked against measurements."], "members": [{"member": "e⁻ + NbF4Cl → NbF4 + Cl⁻", "ωB97M-V": -0.06, "PBE0-D3(BJ)": 0.07, "r²SCAN-D4": 0.29, "B2GP-PLYP-D3(BJ)": 0.13, "CCSD(T)": 0.09}, {"member": "e⁻ + NbF3Cl2 → NbF3Cl + Cl⁻", "ωB97M-V": -0.24, "PBE0-D3(BJ)": -0.1, "r²SCAN-D4": 0.14, "B2GP-PLYP-D3(BJ)": -0.01, "CCSD(T)": -0.07}, {"member": "e⁻ + NbF2Cl3 → NbF2Cl2 + Cl⁻", "ωB97M-V": -0.48, "PBE0-D3(BJ)": -0.31, "r²SCAN-D4": -0.07, "B2GP-PLYP-D3(BJ)": -0.2, "CCSD(T)": -0.28}, {"member": "e⁻ + NbFCl4 → NbFCl3 + Cl⁻", "ωB97M-V": -0.66, "PBE0-D3(BJ)": -0.47, "r²SCAN-D4": -0.25, "B2GP-PLYP-D3(BJ)": -0.34, "CCSD(T)": -0.45}, {"member": "e⁻ + NbCl5 → NbCl4 + Cl⁻", "ωB97M-V": -0.86, "PBE0-D3(BJ)": -0.63, "r²SCAN-D4": -0.45, "B2GP-PLYP-D3(BJ)": -0.5, "CCSD(T)": -0.64}], "agreement": {"margin": 0.05, "all methods": {"on_each_member's_sign": {"agree": 3, "disagree": 2}, "on_each_pair's_order": {"agree": 10, "disagree": 0}}, "PBE0-D3(BJ) against ωB97M-V": {"on_each_member's_sign": {"agree": 4, "disagree": 1}, "on_each_pair's_order": {"agree": 10, "disagree": 0}, "mean_difference": 0.172, "mean_absolute_difference_as_percent_of_the_mean_size": 37.4, "mean_absolute_difference_in_changes_between_members_as_percent_of_their_mean_size": 12.4}, "r²SCAN-D4 against ωB97M-V": {"on_each_member's_sign": {"agree": 3, "disagree": 2}, "on_each_pair's_order": {"agree": 10, "disagree": 0}, "mean_difference": 0.392, "mean_absolute_difference_as_percent_of_the_mean_size": 85.2, "mean_absolute_difference_in_changes_between_members_as_percent_of_their_mean_size": 7.4}, "B2GP-PLYP-D3(BJ) against ωB97M-V": {"on_each_member's_sign": {"agree": 3, "disagree": 1, "too_close_to_tell": 1}, "on_each_pair's_order": {"agree": 10, "disagree": 0}, "mean_difference": 0.276, "mean_absolute_difference_as_percent_of_the_mean_size": 60.0, "mean_absolute_difference_in_changes_between_members_as_percent_of_their_mean_size": 21.3}, "CCSD(T) against ωB97M-V": {"on_each_member's_sign": {"agree": 4, "disagree": 1}, "on_each_pair's_order": {"agree": 10, "disagree": 0}, "mean_difference": 0.19, "mean_absolute_difference_as_percent_of_the_mean_size": 41.3, "mean_absolute_difference_in_changes_between_members_as_percent_of_their_mean_size": 8.9}}}, {"quantity": "the threshold at 0 K of dissociative ionisation, in eV", "methods_and_checks": ["A threshold is the least energy that an electron has to bring for the parts at rest, with no barrier or resonance calculated, and a negative one means that the step gives out energy. Single points in PySCF, in a triple-zeta basis with diffuse functions (quadruple zeta for CCSD(T)), on ωB97X-D3(BJ) structures, with a shared spin–orbit shift and, unless the value is vertical, zero-point energy. A member may never have been made. Each ion has the lowest form that any start reached. Other isomers weren't searched for, and may lie lower. The check that follows covers only the members that are marked as within it. On 16 measured thresholds of dissociative ionisation (of halomethanes, three hydrides and three carbonyls), ωB97M-V is off by a mean of 0.25 eV (2.1%), which passes the limit of 3% that was set beforehand, as do its trends."], "members": [{"member": "e⁻ + NbF4Cl → NbF4⁺ + Cl + 2 e⁻", "ωB97M-V": 11.78, "PBE0-D3(BJ)": 11.78, "r²SCAN-D4": 11.86, "B2GP-PLYP-D3(BJ)": 11.8, "CCSD(T)": 11.81}, {"member": "e⁻ + NbF2Cl3 → NbF2Cl2⁺ + Cl + 2 e⁻", "ωB97M-V": 11.26, "PBE0-D3(BJ)": 11.24, "r²SCAN-D4": 11.32, "B2GP-PLYP-D3(BJ)": 11.25, "CCSD(T)": 11.26}, {"member": "e⁻ + NbFCl4 → NbFCl3⁺ + Cl + 2 e⁻", "ωB97M-V": 10.94, "PBE0-D3(BJ)": 10.93, "r²SCAN-D4": 11.0, "B2GP-PLYP-D3(BJ)": 10.93, "CCSD(T)": 10.93}, {"member": "e⁻ + NbCl5 → NbCl4⁺ + Cl + 2 e⁻", "ωB97M-V": 10.65, "PBE0-D3(BJ)": 10.66, "r²SCAN-D4": 10.71, "B2GP-PLYP-D3(BJ)": 10.63, "CCSD(T)": 10.62}], "agreement": {"margin": 0.05, "all methods": {"on_each_member's_sign": {"agree": 4, "disagree": 0}, "on_each_pair's_order": {"agree": 6, "disagree": 0}}, "PBE0-D3(BJ) against ωB97M-V": {"on_each_member's_sign": {"agree": 4, "disagree": 0}, "on_each_pair's_order": {"agree": 6, "disagree": 0}, "mean_difference": -0.005, "mean_absolute_difference_as_percent_of_the_mean_size": 0.1, "mean_absolute_difference_in_changes_between_members_as_percent_of_their_mean_size": 2.7}, "r²SCAN-D4 against ωB97M-V": {"on_each_member's_sign": {"agree": 4, "disagree": 0}, "on_each_pair's_order": {"agree": 6, "disagree": 0}, "mean_difference": 0.065, "mean_absolute_difference_as_percent_of_the_mean_size": 0.6, "mean_absolute_difference_in_changes_between_members_as_percent_of_their_mean_size": 1.6}, "B2GP-PLYP-D3(BJ) against ωB97M-V": {"on_each_member's_sign": {"agree": 4, "disagree": 0}, "on_each_pair's_order": {"agree": 6, "disagree": 0}, "mean_difference": -0.005, "mean_absolute_difference_as_percent_of_the_mean_size": 0.1, "mean_absolute_difference_in_changes_between_members_as_percent_of_their_mean_size": 3.2}, "CCSD(T) against ωB97M-V": {"on_each_member's_sign": {"agree": 4, "disagree": 0}, "on_each_pair's_order": {"agree": 6, "disagree": 0}, "mean_difference": -0.0025, "mean_absolute_difference_as_percent_of_the_mean_size": 0.2, "mean_absolute_difference_in_changes_between_members_as_percent_of_their_mean_size": 5.1}}}, {"quantity": "the threshold at 0 K of dissociative attachment, with the electron on what remains, in eV", "methods_and_checks": ["A threshold is the least energy that an electron has to bring for the parts at rest, with no barrier or resonance calculated, and a negative one means that the step gives out energy. Single points in PySCF, in a triple-zeta basis with diffuse functions (quadruple zeta for CCSD(T)), on ωB97X-D3(BJ) structures, with a shared spin–orbit shift and, unless the value is vertical, zero-point energy. A member may never have been made. Each ion has the lowest form that any start reached. Other isomers weren't searched for, and may lie lower. Thresholds of attachment aren't checked against measurements."], "members": [{"member": "e⁻ + NbF4Cl → NbF4⁻ + Cl", "ωB97M-V": 1.87, "PBE0-D3(BJ)": 2.22, "r²SCAN-D4": 2.54, "B2GP-PLYP-D3(BJ)": 2.05, "CCSD(T)": 1.88}, {"member": "e⁻ + NbF2Cl3 → NbF2Cl2⁻ + Cl", "note": "CCSD(T) is unsure, since its triples move it by 0.67 eV for this value. The singlet of NbF2Cl2⁻ lies too close to its triplet to be sure of its spin.", "ωB97M-V": 1.11, "PBE0-D3(BJ)": 1.32, "r²SCAN-D4": 1.77, "B2GP-PLYP-D3(BJ)": 1.42, "CCSD(T)": 1.31}, {"member": "e⁻ + NbFCl4 → NbFCl3⁻ + Cl", "note": "CCSD(T) is unsure, since its triples move it by 0.73 eV for this value.", "ωB97M-V": 0.51, "PBE0-D3(BJ)": 0.77, "r²SCAN-D4": 1.18, "B2GP-PLYP-D3(BJ)": 0.91, "CCSD(T)": 0.75}, {"member": "e⁻ + NbCl5 → NbCl4⁻ + Cl", "note": "CCSD(T) is unsure, since its triples move it by 0.77 eV for this value.", "ωB97M-V": 0.03, "PBE0-D3(BJ)": 0.34, "r²SCAN-D4": 0.69, "B2GP-PLYP-D3(BJ)": 0.51, "CCSD(T)": 0.3}], "agreement": {"margin": 0.05, "all methods": {"on_each_member's_sign": {"agree": 3, "disagree": 0, "too_close_to_tell": 1}, "on_each_pair's_order": {"agree": 6, "disagree": 0}}, "PBE0-D3(BJ) against ωB97M-V": {"on_each_member's_sign": {"agree": 3, "disagree": 0, "too_close_to_tell": 1}, "on_each_pair's_order": {"agree": 6, "disagree": 0}, "mean_difference": 0.283, "mean_absolute_difference_as_percent_of_the_mean_size": 32.1, "mean_absolute_difference_in_changes_between_members_as_percent_of_their_mean_size": 7.7}, "r²SCAN-D4 against ωB97M-V": {"on_each_member's_sign": {"agree": 3, "disagree": 0, "too_close_to_tell": 1}, "on_each_pair's_order": {"agree": 6, "disagree": 0}, "mean_difference": 0.665, "mean_absolute_difference_as_percent_of_the_mean_size": 75.6, "mean_absolute_difference_in_changes_between_members_as_percent_of_their_mean_size": 0.7}, "B2GP-PLYP-D3(BJ) against ωB97M-V": {"on_each_member's_sign": {"agree": 3, "disagree": 0, "too_close_to_tell": 1}, "on_each_pair's_order": {"agree": 6, "disagree": 0}, "mean_difference": 0.342, "mean_absolute_difference_as_percent_of_the_mean_size": 38.9, "mean_absolute_difference_in_changes_between_members_as_percent_of_their_mean_size": 16.2}, "CCSD(T) against ωB97M-V": {"on_each_member's_sign": {"agree": 3, "disagree": 0, "too_close_to_tell": 1}, "on_each_pair's_order": {"agree": 6, "disagree": 0}, "mean_difference": 0.18, "mean_absolute_difference_as_percent_of_the_mean_size": 20.5, "mean_absolute_difference_in_changes_between_members_as_percent_of_their_mean_size": 13.4}}}]}